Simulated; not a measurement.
{"formula": "NaRhTeO6", "space_group": "P-31c", "property": "magnetic ordering temperature, exchange couplings and magnons", "method": {"name": "r²SCAN linear response, with a classical Monte Carlo", "program": "The DFT code and UppASD 6.0.2"}, "notes": ["These values belong to the calculated collinear order, which may well not be the real one, and another order would have others.", "The spins are turned slightly, with all the electrons free to relax, and the energy is mapped on E = −Σ J e·e over pairs of unit vectors, so a positive J favours parallel spins.", "The Curie–Weiss temperature is much rougher than an ordering temperature, and can have the wrong sign where couplings compete.", "A coupling's neighbours are the number of such pairs that an atom of its first site has, on average.", "The values leave out spin–orbit coupling.", "The remaining notes are on the crystal's structure and ground state.", "Without a U, r²SCAN can turn an insulating oxide or halide with moments into a metal.", "The magnetic orders were compared without spin–orbit coupling, which is strong on Rh, and can change which is lowest.", "r²SCAN can give a metal moments that are too large, or that the real one lacks, and can choose the wrong order."], "caution": "Some of these results are doubtful; see the notes after them.", "values": {"curie_temperature_K": 101, "mean_field_temperature_K": 207, "curie_weiss_temperature_K": 207, "model_keeps_the_order": true, "magnon_bandwidth_meV": 85, "spin_wave_stiffness_meV_Å2": 71, "exchange_stiffness_pJ_per_m": 0.48, "mean_spins_with_what_they_induce_μB": {"Rh": 2.0}, "chief_couplings": [{"pair": "Rh–Rh", "distance_Å": 5.16, "neighbours": 6, "J_meV": 9.4}, {"pair": "Rh–Rh", "distance_Å": 5.9, "neighbours": 6, "J_meV": 0.12}, {"pair": "Rh–Rh", "distance_Å": 8.94, "neighbours": 6, "J_meV": -0.7}]}, "structure": {"cell": {"a": 5.159, "c": 10.184}, "sites": [["Na", "2b", 0, 0, 0], ["Rh", "2c", "1/3", "2/3", 0.25], ["Te", "2d", "2/3", "1/3", 0.25], ["O", "12i", 0.0019, 0.3736, 0.6447]], "relaxed_in": "r²SCAN", "starting_structure": "a calculated one from the Alexandria database"}, "ground_state": {"method": "r²SCAN", "program": "dft", "energy_above_hull_meV_per_atom": 80, "magnetic_order": "ferromagnetic", "kind_of_order_is_decided_in_this_method": false}, "notes_on_the_results": {"notes": ["An oxide or a halide without a gap is often a false metal, whose couplings can be far from the real crystal's.", "In this calculation it has a gap of only 0.06 eV. That is judged on a k-mesh, between whose points so narrow a gap may close. The moment on O (0.16 μB) counts as induced, and not as a spin. Induced moments are by Hirshfeld's partitioning.", "All of one atom's couplings add up to: Rh +53.5 meV. The model fades them out between 7 and 14 Å, and each sum is of the faded ones, though the chief couplings are given whole.", "In the model this order is stable against every small turn, so no spiral, canting or other order lies lower.", "In one direction its order has next to no stiffness, since its layers or chains are hardly coupled or since couplings cancel, and a lone layer or chain of such spins never quite orders. So the Monte Carlo's figure is only an estimate: the temperature at which the order spreads across the finite sample that was simulated, or across one of its layers. Whether and where the real crystal orders would depend on its anisotropy and on quantum fluctuations, which are left out.", "The magnons are from linear spin-wave theory without anisotropy. Their stiffness is the geometric mean of three principal values that run from 3.7 to 310 meV Å².", "The response is on a k-mesh of 500 points, with a smearing of 0.1 eV. The DFT code warned that this smearing is too wide for a gap on that mesh, so the couplings may be far from those at 0 K.", "The remaining notes are on the crystal's structure and ground state.", "The magnetic order is undecided, since the lowest states are too close to rank with confidence.", "The Rh ions lie on a symmetry axis and, by a rough count from the net moment, may have their d level partly filled. Uniform strains that split it led to no clearly lower state, but no run started from a Jahn–Teller distortion that alternates from ion to ion. So r²SCAN could have missed a gap that needs such a distortion, or an order of the orbitals or charges."]}, "run_times": {"this_property": ["r²SCAN single point (18 atoms, 75 k-points, spin-polarised, light settings): 11 s on 4 vCPUs (Intel Xeon).", "r²SCAN single point with exchange couplings (18 atoms, 500 k-points, spin-polarised): 6.8 min on 16 vCPUs (Intel Xeon).", "UppASD, classical Heisenberg Monte Carlo temperature scan with the model's ground state and spin waves (2 spins and 110 couplings per cell, supercells of some thousands of spins): 3.1 min on 2 vCPUs (AMD EPYC).", "Together these used 1.9 vCPU-hours."]}}